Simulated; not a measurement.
{"formula": "Y5SnTe5", "space_group": "C2/m", "property": "Bader charges", "method": {"name": "r²SCAN+rVV10, with Bader's analysis of the density", "program": "our DFT code", "known_error": "In our tests on over 100 crystals, our DFT code's and VASP's mean charges of an element differed by 0.01 e in the median, and by about 0.3 e at most, in perchlorates, where our DFT code's match a calculation with all the electrons."}, "notes": ["Sites are numbered by element in the order of the structure's list, and are given only where an element's atoms differ by 0.05 e or more.", "A Bader charge is not an oxidation state: in a salt it's usually smaller, and in an alloy it also counts how the atoms share the space.", "Our own script averages the atoms' charges, and gives any maximum of the density on a bond between two like atoms of a non-metal or metalloid to those atoms.", "Electrons between the atoms, as in an electride, count as an atom's unless the density has a maximum there.", "The values leave out spin–orbit coupling."], "structure": {"cell": {"a": 13.737, "b": 6.152, "c": 8.669, "beta": 108.42}, "sites": [["Y", "2a", 0, 0, 0], ["Y", "4i", 0.3382, 0, 0.168], ["Y", "4i", 0.3381, 0, 0.6703], ["Sn", "2b", 0, 0.5, 0], ["Te", "2d", 0, 0.5, 0.5], ["Te", "4i", 0.1663, 0, 0.8298], ["Te", "4i", 0.1671, 0, 0.3368]], "relaxed_in": "r²SCAN+rVV10", "starting_structure": "a calculated one from the Alexandria database"}, "values": {"mean_charges_e": {"Y": 1.75, "Sn": -1.99, "Te": -1.35}, "charges_of_unlike_sites_e": {"Te1": -1.29, "Te2": -1.37, "Te3": -1.36}, "mean_basin_volumes_Å3": {"Y": 16.8, "Sn": 42.5, "Te": 44.1}}, "ground_state": {"method": "r²SCAN+rVV10", "program": "our DFT code", "energy_above_hull_meV_per_atom": 0, "magnetic_order": "none"}, "run_times": {"this_property": ["Our DFT code, r²SCAN+rVV10 single point with Bader charges (11 atoms, 288 k-points): 23 s on 16 vCPUs (AMD EPYC)."]}}